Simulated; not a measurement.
{"formula": "Mg3Mo2Al18", "space_group": "Fd-3m", "property": "vacancy", "of": {"defect": "Mo vacancy", "charge": 0}, "method": {"name": "r²SCAN supercell, relaxed in a fixed cell", "program": "dft", "known_error": "In 25 pure metals the vacancy's energy was 0.3 eV from the measured one on average and up to 1.1 eV off; no alloy or metallic compound was checked, and of magnetic compounds only two oxides, whose O vacancies were 0.3 and 0.9 eV too high."}, "notes": ["It is in a supercell of 92 atoms that repeats every 10.3 Å.", "In the compound the chemical potential of Mo is at most its element's, and wherever it is lower, the vacancy costs less by as much."], "structure": {"origin_choice": 2, "cell": {"a": 14.565}, "sites": [["Mg", "8a", 0.125, 0.125, 0.125], ["Mg", "16c", 0, 0, 0], ["Mo", "16d", 0.5, 0.5, 0.5], ["Al", "48f", 0.4837, 0.125, 0.125], ["Al", "96g", 0.0588, 0.0588, 0.3238]], "relaxed_in": "r²SCAN", "starting_structure": "a calculated one from the Materials Project"}, "values": {"formation_energy_with_its_atom_put_in_its_element_eV": 2.24, "the_same_with_no_atom_moved_eV": 2.72, "element_as": "bcc Mo (space group Im-3m)", "change_of_net_moment_muB": 0.0}, "ground_state": {"method": "r²SCAN", "program": "dft", "energy_above_hull_meV_per_atom": 0, "magnetic_order": "none"}, "notes_on_the_results": {"notes": ["Relaxing moves the nearest atoms: 12 Al by between 0.13 Å inwards and 0.01 Å outwards.", "A learned potential (PET-OMat) gave DFT its first guess, and found no other low minimum by pushing the atoms around this vacancy."]}, "run_times": {"this_property": ["The learned potential PET-OMat, relaxations of a supercell with a vacancy (91 atoms, 1 defect position): 27 s on 16 vCPUs (Intel Xeon).", "r²SCAN relaxation in a fixed cell, 2 runs (18 k-points, 4 steps): 18 s (91 atoms) and 31 s (92 atoms) on 16 vCPUs (AMD EPYC).", "r²SCAN single point, 5 runs: from 17 s (91 atoms, 18 k-points) to 64 s (91 atoms, 96 k-points) on 16 vCPUs (AMD EPYC), summing to 3.3 min.", "r²SCAN single point (46 atoms, 36 k-points): 26 s on 4 vCPUs (AMD EPYC).", "Together these used 75 vCPU-minutes.", "Its runs, timed or not, include those on the perfect crystal, but not any shared ones behind its element's energy."]}}